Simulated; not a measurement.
{"material": "amorphous Sr₀.₉Ga₀.₁O₁.₀₅ on GaN", "family": "amorphous insulators on GaN and silicon carbide", "design": {"channel": "GaN", "host": "Sr", "guest": "Ga", "share": 0.1, "nitrogen": 0}, "what": "one cell of amorphous Sr₀.₉Ga₀.₁O₁.₀₅", "formula": "Ga6Sr49O58", "method": "Quenched from the melt with the learned potential PET-MAD, which also gave the vibrations, and relaxed with its cell in r²SCAN (our DFT code). The gap with vibrations is from one snapshot, so its difference from the gap at rest is noisy. A gap is at Γ. It passes over one filled level for every 20 anions, and up to as many empty ones that are spread over fewer than ten atoms. Our DFT code is version 0.2.0, and VASP is version 6.6.1, in our patched build r10. PET-MAD gives forces in two ways, as the gradient of its energy and by a quicker direct prediction, which needn't agree with it. This cell was quenched with the gradient, and the glasses in the method's own check against measurements with the direct forces. The optical permittivity is from r²SCAN in VASP.", "check_against_measurements": {"summary": "Barriers for holes were compared with 18 photoemission values from three groups, mostly of simple oxides on GaN. A change of insulator within one group's values was 0.63 eV off, against 1.03 eV for predicting no change, but among the metal oxides alone it was hardly better than predicting no change. Barriers for electrons failed the same check (1.6 eV off, no better than no change), and oxynitrides, the interface's own dipole and the other properties are unchecked.", "properties": {"barrier for holes": {"bar": "missed, with an error in a change of 0.63 eV, where 0.5 was allowed and predicting no change gives 1.03", "least_change_taken_as_resolved": "0.65 eV"}}, "failed": {"barrier for electrons": "an error in a change of 1.63 eV, against a bar of 0.50 and 1.60 for predicting no change"}}, "known_limit": "Against 12 measured cases on GaN and SiC, ten of this method's conduction edges were within about 0.8 eV, as often high as low. MgO's was about 3 eV too low, and that of an oxide of Al and Ti 1.5 eV too high. So a change in the barrier for electrons between insulators was no better than predicting none.", "caveats": ["By our own rule, a cell is partly crystallised if its cations' strongest Bragg peak is over half a perfect crystal's. Glassy ones have 0.15 to 0.4 of it, and some lie between.", "The hybrid's gaps of these glasses can miss those of real films by about 2 eV either way. Silica's is 9.9 eV against a measured 8.9 (Afanas'ev and Stesmans, 2000), and MgO's barriers on GaN are 2.3 eV for holes and 0.1 for electrons, against a measured 1.2 and 2.8 (Supardan and colleagues, 2019)."], "quench_ps": 13.8, "partly_crystallised": false, "density_g_cm3": 4.455, "optical_permittivity_zz": 3.352, "gap_ev": {"r2scan": 2.606, "hse06": 3.552, "dielectric_dependent_pbe0": 4.687, "dielectric_dependent_pbe0_with_vibrations": 4.544}, "cations": {"Ga": {"anions_around": 4.0, "median_bond_angstrom": 1.867}, "Sr": {"anions_around": 5.408, "median_bond_angstrom": 2.532}}, "largest_force_left_ev_angstrom": 0.023, "structure_from_learned_potential": {"lattice_angstrom": [[12.852, 0.0, 0.0], [0.0, 12.852, 0.0], [0.0, 0.0, 12.852]], "sites_fractional": [["O", 0.8571, 0.3223, 0.2308], ["O", 0.5379, 0.0288, 0.4838], ["Sr", 0.7141, 0.6527, 0.368], ["Sr", 0.1536, 0.1956, 0.7857], ["Sr", 0.4188, 0.0738, 0.315], ["O", 0.1181, 0.3341, 0.3141], ["O", 0.2464, 0.5698, 0.3257], ["Sr", 0.3399, 0.6324, 0.9977], ["Sr", 0.2598, 0.6921, 0.4752], ["O", 0.3038, 0.1248, 0.4678], ["Ga", 0.1845, 0.1528, 0.5459], ["O", 0.8125, 0.6699, 0.5524], ["O", 0.8701, 0.0183, 0.9357], ["Sr", 0.1666, 0.4399, 0.1665], ["Sr", 0.4889, 0.3225, 0.1897], ["Sr", 0.7823, 0.7119, 0.9536], ["Sr", 0.4067, 0.6146, 0.2423], ["O", 0.315, 0.6117, 0.6266], ["Sr", 0.586, 0.5481, 0.0633], ["O", 0.5668, 0.5155, 0.6869], ["O", 0.6426, 0.1494, 0.9382], ["O", 0.4032, 0.5074, 0.8589], ["Sr", 0.4592, 0.1266, 0.8372], ["Sr", 0.9745, 0.1972, 0.3121], ["O", 0.4344, 0.9435, 0.7691], ["O", 0.5046, 0.9283, 0.2469], ["Sr", 0.7602, 0.8585, 0.5717], ["Ga", 0.8067, 0.94, 0.0388], ["O", 0.7827, 0.4868, 0.4251], ["O", 0.1556, 0.2927, 0.03], ["O", 0.9028, 0.8336, 0.0687], ["O", 0.5984, 0.3656, 0.8465], ["Sr", 0.0474, 0.6792, 0.0088], ["Sr", 0.5578, 0.0504, 0.0847], ["O", 0.0828, 0.101, 0.4548], ["Sr", 0.2037, 0.1693, 0.3046], ["Sr", 0.2485, 0.9131, 0.843], ["O", 0.3439, 0.8489, 0.5276], ["O", 0.9541, 0.9073, 0.6024], ["Sr", 0.3248, 0.3752, 0.9629], ["O", 0.9862, 0.527, 0.5414], ["O", 0.5225, 0.6566, 0.3721], ["Sr", 0.2575, 0.3989, 0.4226], ["Sr", 0.0578, 0.425, 0.9221], ["O", 0.0941, 0.7636, 0.4422], ["O", 0.5165, 0.1674, 0.6651], ["O", 0.4014, 0.9836, 0.993], ["Sr", 0.6309, 0.343, 0.6578], ["Sr", 0.6994, 0.6532, 0.7055], ["Sr", 0.845, 0.4929, 0.1393], ["Sr", 0.4832, 0.5677, 0.5361], ["O", 0.7463, 0.9985, 0.1571], ["Sr", 0.1067, 0.6884, 0.2704], ["O", 0.1935, 0.0557, 0.6591], ["Sr", 0.7564, 0.2001, 0.1373], ["O", 0.461, 0.2415, 0.0201], ["Sr", 0.9907, 0.7115, 0.5856], ["Ga", 0.5399, 0.5032, 0.825], ["Sr", 0.2098, 0.6221, 0.7852], ["O", 0.8001, 0.461, 0.6743], ["Ga", 0.6167, 0.1042, 0.5823], ["O", 0.9517, 0.29, 0.8441], ["O", 0.4149, 0.3995, 0.5321], ["Sr", 0.0066, 0.3727, 0.6463], ["O", 0.1462, 0.4439, 0.7649], ["O", 0.3631, 0.2741, 0.3114], ["O", 0.1363, 0.0496, 0.9291], ["O", 0.4126, 0.4804, 0.1153], ["O", 0.1736, 0.785, 0.1223], ["Sr", 0.1261, 0.9306, 0.522], ["O", 0.8366, 0.086, 0.3752], ["Sr", 0.6657, 0.0329, 0.3414], ["Sr", 0.9944, 0.1654, 0.9906], ["Sr", 0.898, 0.1058, 0.5461], ["Sr", 0.3448, 0.8786, 0.1425], ["O", 0.1784, 0.548, 0.9949], ["O", 0.1775, 0.2845, 0.5977], ["Ga", 0.592, 0.2824, 0.966], ["Sr", 0.316, 0.3975, 0.6961], ["O", 0.9197, 0.2884, 0.4898], ["Sr", 0.4222, 0.7681, 0.685], ["O", 0.0882, 0.771, 0.8296], ["Sr", 0.3833, 0.0173, 0.6055], ["O", 0.0103, 0.5489, 0.2033], ["O", 0.2792, 0.045, 0.1931], ["O", 0.6682, 0.3616, 0.0607], ["Sr", 0.7163, 0.0019, 0.8273], ["Sr", 0.8838, 0.9393, 0.2739], ["O", 0.6754, 0.8847, 0.99], ["Sr", 0.7622, 0.3045, 0.3955], ["O", 0.3186, 0.2443, 0.8282], ["O", 0.9881, 0.072, 0.1686], ["Sr", 0.8013, 0.4159, 0.8593], ["O", 0.6341, 0.5962, 0.8882], ["O", 0.5927, 0.1711, 0.2348], ["Sr", 0.2794, 0.1351, 0.0301], ["O", 0.587, 0.7558, 0.5964], ["Sr", 0.9578, 0.8966, 0.7938], ["Sr", 0.0735, 0.9397, 0.0745], ["Sr", 0.4602, 0.2407, 0.4761], ["O", 0.8951, 0.5465, 0.9598], ["Sr", 0.497, 0.8372, 0.9206], ["Sr", 0.519, 0.8357, 0.4357], ["Ga", 0.8405, 0.5255, 0.5509], ["O", 0.6503, 0.225, 0.5099], ["O", 0.4731, 0.7285, 0.0935], ["O", 0.34, 0.7506, 0.8582], ["Sr", 0.9764, 0.4437, 0.3694], ["O", 0.7148, 0.6323, 0.1647], ["O", 0.7902, 0.8107, 0.7843], ["O", 0.7225, 0.8465, 0.3644], ["O", 0.7296, 0.0395, 0.6392], ["Sr", 0.6336, 0.8078, 0.1774]]}, "structure_after_r2scan": {"lattice_angstrom": [[12.907, -0.094, -0.17], [-0.094, 12.624, 0.063], [-0.17, 0.063, 12.904]], "sites_fractional": [["O", 0.8583, 0.324, 0.2351], ["O", 0.5396, 0.0287, 0.4795], ["Sr", 0.7184, 0.6522, 0.3652], ["Sr", 0.1557, 0.2003, 0.7796], ["Sr", 0.4145, 0.073, 0.3053], ["O", 0.1191, 0.3342, 0.3151], ["O", 0.2483, 0.5763, 0.3533], ["Sr", 0.3217, 0.6405, 0.0065], ["Sr", 0.23, 0.6909, 0.505], ["O", 0.3029, 0.1165, 0.4589], ["Ga", 0.1921, 0.1513, 0.5417], ["O", 0.8031, 0.6694, 0.5512], ["O", 0.8745, 0.0174, 0.9393], ["Sr", 0.1699, 0.4322, 0.1658], ["Sr", 0.4887, 0.3278, 0.1899], ["Sr", 0.7783, 0.7115, 0.9537], ["Sr", 0.3954, 0.6234, 0.2489], ["O", 0.3133, 0.5942, 0.6343], ["Sr", 0.5715, 0.5579, 0.0632], ["O", 0.5506, 0.5312, 0.6898], ["O", 0.6474, 0.1596, 0.9385], ["O", 0.4003, 0.5147, 0.8684], ["Sr", 0.4638, 0.1228, 0.8332], ["Sr", 0.974, 0.2003, 0.3252], ["O", 0.4383, 0.9367, 0.7646], ["O", 0.5078, 0.9301, 0.2419], ["Sr", 0.7529, 0.8636, 0.5698], ["Ga", 0.817, 0.9374, 0.0444], ["O", 0.7909, 0.4871, 0.42], ["O", 0.1555, 0.2878, 0.0303], ["O", 0.9143, 0.8297, 0.0709], ["O", 0.5965, 0.378, 0.8476], ["Sr", 0.0303, 0.659, 0.0444], ["Sr", 0.5679, 0.0523, 0.0819], ["O", 0.0803, 0.1009, 0.4621], ["Sr", 0.1919, 0.1565, 0.2929], ["Sr", 0.2482, 0.9172, 0.8156], ["O", 0.3551, 0.826, 0.5277], ["O", 0.9367, 0.926, 0.608], ["Sr", 0.3204, 0.3771, 0.9612], ["O", 0.9845, 0.5327, 0.548], ["O", 0.532, 0.6512, 0.3632], ["Sr", 0.2618, 0.3909, 0.4238], ["Sr", 0.0552, 0.4174, 0.9194], ["O", 0.071, 0.7785, 0.4358], ["O", 0.5097, 0.165, 0.6591], ["O", 0.4165, 0.9879, 0.9905], ["Sr", 0.6083, 0.3536, 0.6524], ["Sr", 0.6991, 0.6533, 0.705], ["Sr", 0.8335, 0.4877, 0.1377], ["Sr", 0.4746, 0.575, 0.5284], ["O", 0.7597, 0.9998, 0.1597], ["Sr", 0.1136, 0.6908, 0.2818], ["O", 0.2057, 0.0574, 0.6593], ["Sr", 0.756, 0.2049, 0.1382], ["O", 0.4636, 0.2489, 0.0206], ["Sr", 0.9789, 0.7219, 0.5875], ["Ga", 0.5335, 0.5161, 0.828], ["Sr", 0.2043, 0.6211, 0.7816], ["O", 0.7887, 0.4608, 0.6711], ["Ga", 0.6149, 0.1064, 0.5834], ["O", 0.9559, 0.2778, 0.8345], ["O", 0.4316, 0.3947, 0.5357], ["Sr", 0.0165, 0.372, 0.6409], ["O", 0.1553, 0.4282, 0.7713], ["O", 0.3598, 0.2685, 0.3023], ["O", 0.1376, 0.0354, 0.9284], ["O", 0.3937, 0.4847, 0.1242], ["O", 0.1907, 0.7668, 0.129], ["Sr", 0.1087, 0.9305, 0.5442], ["O", 0.8338, 0.0892, 0.383], ["Sr", 0.6655, 0.0324, 0.3391], ["Sr", 0.0027, 0.1549, 0.992], ["Sr", 0.8906, 0.1123, 0.5562], ["Sr", 0.3563, 0.8771, 0.1325], ["O", 0.165, 0.5479, 0.9928], ["O", 0.1895, 0.2875, 0.5894], ["Ga", 0.5913, 0.2916, 0.9668], ["Sr", 0.3245, 0.4013, 0.6954], ["O", 0.9242, 0.2947, 0.4898], ["Sr", 0.4277, 0.7528, 0.6911], ["O", 0.1108, 0.7893, 0.7214], ["Sr", 0.3879, 0.0054, 0.5966], ["O", 0.0125, 0.5529, 0.2001], ["O", 0.271, 0.0345, 0.1814], ["O", 0.6682, 0.37, 0.0644], ["Sr", 0.7212, 0.0025, 0.8314], ["Sr", 0.8927, 0.9405, 0.2904], ["O", 0.6826, 0.8836, 0.993], ["Sr", 0.7617, 0.3035, 0.3971], ["O", 0.3194, 0.2348, 0.8374], ["O", 0.012, 0.0697, 0.1877], ["Sr", 0.8028, 0.3991, 0.8499], ["O", 0.6163, 0.6224, 0.8897], ["O", 0.5948, 0.1754, 0.2336], ["Sr", 0.2866, 0.1323, 0.0193], ["O", 0.5864, 0.7585, 0.5959], ["Sr", 0.9644, 0.8987, 0.7913], ["Sr", 0.0979, 0.9377, 0.095], ["Sr", 0.4607, 0.2346, 0.4686], ["O", 0.8908, 0.536, 0.9588], ["Sr", 0.4983, 0.8308, 0.9189], ["Sr", 0.5193, 0.8306, 0.4335], ["Ga", 0.8382, 0.525, 0.551], ["O", 0.6491, 0.2305, 0.5138], ["O", 0.4742, 0.7275, 0.0933], ["O", 0.3278, 0.7533, 0.8611], ["Sr", 0.9785, 0.4492, 0.3704], ["O", 0.7148, 0.6335, 0.1575], ["O", 0.8007, 0.8072, 0.7868], ["O", 0.7246, 0.8477, 0.3651], ["O", 0.7252, 0.0424, 0.6453], ["Sr", 0.6379, 0.8085, 0.1786]]}, "run_times": ["r²SCAN and HSE06 on the channel's crystal in our DFT code (4 atoms): 11 s on 16 vCPUs (Intel Xeon).", "melt and quench of the insulator on the channel with PET-MAD, 10 runs (290 atoms): 1,496 to 3,274 s each on 16 vCPUs (AMD EPYC).", "r²SCAN relaxation of the stack in our DFT code, 10 runs (380 atoms): 614 to 1,552 s each on 16 vCPUs (Intel Xeon).", "melt, quench and vibrations of the glass with PET-MAD, on its energy's gradient, 6 runs (113 atoms): 4,533 to 4,594 s each on 4 vCPUs (AMD EPYC).", "r²SCAN relaxation of the glass in our DFT code, 6 runs (113 atoms): 132 to 461 s each on 16 vCPUs (AMD EPYC).", "levels of the glass in our DFT code, once with HSE06 and twice with dielectric-dependent PBE0, 6 runs (113 atoms): 362 to 611 s each on 16 vCPUs (AMD EPYC)."]}